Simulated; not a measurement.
{"property": "formation energy and charge levels of a defect in a 2D semiconductor or insulator", "host": "monolayer MoSe₂ (2H)", "formula": "MoSe2", "defect": "an adatom of I", "symbol": "I_ad", "series": ["Adatoms on monolayer MoSe₂, with what is put in changing", "Monolayers with I as an adatom, with the host changing"], "method": "Plane-wave PAW DFT in our DFT code, on a free-standing monolayer that repeats only in its plane, with no symmetry and no vibrations. r²SCAN+rVV10 made 77 rough relaxations in a cell of 48 sites at one k-point, from different sites, remade bonds, random moves and net spins, and from the lowest neutral shapes among 120 relaxations in the learned potential PET-MAD and in another. r²SCAN+rVV10 relaxed the lowest few at each charge in the main cell of 108 sites at Γ, and HSE06, which has no dispersion here, relaxed the lowest few of those, and each charge's shape at the next. r²SCAN+rVV10 also tried HSE06's lowest. rev-vdW-DF2 relaxed only r²SCAN+rVV10's lowest, or failing that HSE06's. Each of these three functionals has its own lattice, which is held. Forces were brought under 0.025 eV/Å. The charges from −2 to +2 were tried. The screened hybrid is a single point on HSE06's structure. It is r²SCAN with a share of exact exchange that follows the sheet's calculated screening, from 6% at short range to 100% at long range. Spin–orbit coupling is only in the values that name it, which are single points with any moment along the normal. Each listed charge's lowest state in the main cell was tested by our DFT code's search for lower electronic states. A charged cell is corrected to a lone defect by our own form of the dielectric-slab correction (after Komsa and others, Phys. Rev. X 4, 031044), with r²SCAN+rVV10's static polarisabilities and the far atoms' potentials.", "lab_check_and_known_error": "This kind missed its lab check for levels, sites and ionisation energies, and passed it for the type of doping. The levels were measured by tunnelling in Mo and W dichalcogenides on substrates, while these sheets are free, and are themselves uncertain by 0.1 to 0.35 eV. With spin–orbit shifts added, HSE06's one-electron levels missed 21 measured depths by 0.30 eV on average (14% of the gap, against a mark of 10%), mostly by being shallower, and ordered 87% of clearly different pairs rightly. Its charge transition levels missed 12 by 0.29 eV (15%), the screened hybrid's by 0.27 (14%), and both ordered only 55% rightly. HSE06 had the measured type of doping in 24 of 26 cases, and the site, shape or spin in 10 of 14, some of them measured on thicker crystals, and two hosts' ionisation energies missed by 3% on average. Before doubtful measurements were set aside those were 25 of 29, 10 of 15 and, for three hosts, 6%. No formation energy was checked against a measurement. In r²SCAN+rVV10, and mostly in Mo and W dichalcogenides, a cell about twice as large moved formation energies and levels by 0.02 eV on average (under 1% of the mean energy or gap), though a shallow carrier's can move by 0.2. In that functional VASP repeated 49 formation energies to 0.02 eV on average (0.7% of their mean size), and 99 levels to under 0.01 eV (0.3% of the gap). In 59 cases from across this kind, a search with three times the starts found an HSE06 state that was over 0.1 eV lower (4% of a typical gap) at 10 of 195 charges, by up to 0.85 eV, though at none in a Mo or W dichalcogenide.", "definitions": "A defect counts as named while its guests stay near their sites and no other atom leaves its own by most of a bond. Other defects of the same atoms, such as swaps, weren't searched in full. Charge transition levels are thermodynamic, between the lowest shapes and spins found at each charge, and include the weakly screened energy of charging a sheet in vacuum. Of the band gaps, only the screened hybrid's and G₀W₀'s have that energy too, so a level just beyond another method's edge (a negative depth) can be inside a free sheet's gap. The screened hybrid's depths can be a few tenths of an eV too large, as its gap is mostly wider than G₀W₀'s and lacks spin–orbit coupling. A substrate or a dielectric would narrow the gap, and make donors and acceptors shallower. A carrier spreads over the cell if its mean weight on the outer half of the atoms is over 60% of that on all. A charge that is only such a carrier isn't counted, and a method that doesn't hold a charge has no value for its levels. A defect that is positive at mid-gap acts as a donor, and one that is negative as an acceptor, while a neutral one may still be a deep trap. There two charges are given where a level lies within 0.1 eV, and a neutral defect's spread carrier counts as given up. The screening length is 2π times the in-plane polarisability. One-electron levels are Kohn–Sham eigenvalues above that method's valence band, aligned by the far atoms with no charge correction. They're among the ten bands on either side of the last filled one, less those that spread over the cell. Without spin or spin–orbit coupling each holds two electrons. HSE06's solid reservoirs have r²SCAN+rVV10's cells, which are scaled to its own minimum unless they hold layers, chains or molecules. In a limit that is rich in one of the host's elements, the monolayer sets the other's, and no further compound is considered. A method in which the monolayer is unstable against its elements has no such limits. Heights count from the bent sheet, and nearest atoms are in Å from the defect's middle, with z along the normal. Moments are Hirshfeld's. A small v is a vacancy.", "notes": ["At the charge +2, r²SCAN+rVV10 didn't hold a further hole at the defect.", "At the charge -2, r²SCAN+rVV10 didn't hold a further electron at the defect.", "In HSE06 the charge +1 is stable over less than 0.15 eV, which is within the method's error."], "host_values": {"lattice_constants_Å": {"HSE06": [3.281], "r²SCAN+rVV10": [3.304], "rev-vdW-DF2": [3.304]}, "bonds_in_HSE06_Å": {"Mo–Se": [2.51]}, "band_gap_eV": {"HSE06": 1.98, "screened hybrid": 2.44, "r²SCAN+rVV10": 1.57, "rev-vdW-DF2": 1.49, "r²SCAN+rVV10 with spin–orbit coupling": 1.46, "G₀W₀ from r²SCAN, on HSE06's structure": 2.18}, "valence_band_from_the_vacuum_eV": {"HSE06": -5.72, "screened hybrid": -5.99, "r²SCAN+rVV10": -5.58, "rev-vdW-DF2": -5.53, "r²SCAN+rVV10 with spin–orbit coupling": -5.48}, "static_screening_length_in_r²SCAN+rVV10_Å": 49.5, "carriers_trapped_by_the_perfect_sheet": {"about": "In the same cells and methods, the sheet with no defect was searched for a pair of holes or of electrons that traps itself, from joined atoms and broken bonds, and in HSE06 for a single carrier, from a few distortions. A positive depth means that they are lower trapped than in the band, and a negative one that the state is metastable. No barrier to trapping was calculated, and none of this was checked against a measurement.", "states": [{"carriers": "an electron", "structure_in_HSE06": "No bond is made or broken. The largest moment is 0.53 μB, on Mo.", "transition": "(0/-1)", "below_the_conduction_band_eV": {"HSE06": -0.29, "screened hybrid": -0.07}}]}, "formation_energy_eV_per_formula_unit": {"HSE06": -2.31, "r²SCAN+rVV10": -2.05, "rev-vdW-DF2": -1.85}}, "formation_energy_when_neutral_eV": {"from solid I (Cmce)": {"HSE06": 0.77, "r²SCAN+rVV10": 0.77, "rev-vdW-DF2": 0.75}}, "energy_released_as_the_free_neutral_atom_joins_the_sheet_eV": {"HSE06": 0.37, "r²SCAN+rVV10": 0.68, "rev-vdW-DF2": 0.76}, "charge_with_the_Fermi_level_at_mid_gap": {"HSE06": "0", "screened hybrid": "0", "r²SCAN+rVV10": "0", "rev-vdW-DF2": "0 or -1"}, "charges_stable_within_the_gap": {"HSE06": [1, 0, -1], "screened hybrid": [1, 0, -1]}, "charge_transition_levels": [{"transition": "(+1/0)", "from_the_vacuum_eV": {"HSE06": -5.7, "screened hybrid": -5.76, "r²SCAN+rVV10": -5.7, "rev-vdW-DF2": -5.7, "r²SCAN+rVV10 with spin–orbit coupling": -5.7}, "above_the_valence_band_eV": {"HSE06": 0.02, "screened hybrid": 0.23, "r²SCAN+rVV10": -0.12, "rev-vdW-DF2": -0.17, "r²SCAN+rVV10 with spin–orbit coupling": -0.22}, "below_the_conduction_band_eV": {"HSE06": 1.95, "screened hybrid": 2.21, "r²SCAN+rVV10": 1.69, "rev-vdW-DF2": 1.66, "r²SCAN+rVV10 with spin–orbit coupling": 1.68}}, {"transition": "(0/-1)", "from_the_vacuum_eV": {"HSE06": -4.51, "screened hybrid": -4.55, "r²SCAN+rVV10": -4.6, "rev-vdW-DF2": -4.73, "r²SCAN+rVV10 with spin–orbit coupling": -4.57}, "above_the_valence_band_eV": {"HSE06": 1.21, "screened hybrid": 1.43, "r²SCAN+rVV10": 0.98, "rev-vdW-DF2": 0.8, "r²SCAN+rVV10 with spin–orbit coupling": 0.91}, "below_the_conduction_band_eV": {"HSE06": 0.77, "screened hybrid": 1.0, "r²SCAN+rVV10": 0.59, "rev-vdW-DF2": 0.69, "r²SCAN+rVV10 with spin–orbit coupling": 0.55}}], "agreement_of_the_methods": "HSE06, r²SCAN+rVV10 and rev-vdW-DF2 agree on the sign of the formation energy from the elements, and span 0.02 eV, or 3% of the largest. HSE06, screened hybrid, r²SCAN+rVV10 and rev-vdW-DF2 agree on its charge at mid-gap, though a level lies close to there. From the vacuum, the 4 functionals' (+1/0) levels span 0.06 eV, or 3% of HSE06's gap. From the vacuum, the 4 functionals' (0/-1) levels span 0.22 eV, or 11% of HSE06's gap.", "states": [{"charge": 1, "method": "HSE06", "net_spin_μB": 0, "structure": "One I lies 2.40 Å beyond the sheet's outer plane of atoms, in line with a site of Se along the normal, with 1 Se at 2.53 Å.", "Bader_charges_e": ["I +0.09"], "one_electron_levels_in_the_gap_eV": {"HSE06": ["0.95: empty, 36% on I, 36% on Se, 28% on Mo"], "r²SCAN+rVV10 with spin–orbit coupling": ["0.44 (×2): empty"]}, "charge_correction_eV": 0.79, "nearest_atoms": ["I 0.00 0.00 4.06", "Se -0.01 0.00 1.54", "Se 3.31 0.00 1.68", "Se 1.65 -2.87 1.68", "Se 1.65 2.88 1.68", "Se -1.67 -2.87 1.68", "Se -1.67 2.88 1.68", "Se -3.33 0.00 1.68"]}, {"charge": 0, "method": "HSE06", "net_spin_μB": 1, "structure": "One I lies 2.93 Å beyond the sheet's outer plane of atoms, in line with a site of Se along the normal, with 1 Se at 2.97 Å.", "largest_moments_μB": ["I 0.64", "Se 0.14"], "Bader_charges_e": ["I -0.20"], "one_electron_levels_in_the_gap_eV": {"HSE06": ["1.08: down, empty, 55% on I, 25% on Se, 20% on Mo"], "r²SCAN+rVV10 with spin–orbit coupling": ["0.68: empty"]}, "nearest_atoms": ["I 0.00 0.00 4.59", "Se -0.03 -0.01 1.62", "Se 3.27 -0.01 1.66", "Se 1.62 2.84 1.66", "Se 1.62 -2.86 1.66", "Se -1.67 2.84 1.66", "Se -1.67 -2.86 1.66", "Se -3.32 -0.01 1.66"]}, {"charge": -1, "method": "HSE06", "net_spin_μB": 0, "structure": "One I lies 2.95 Å beyond the sheet's outer plane of atoms, in a hollow, with 3 Se at 3.49 Å. No covalent bond's length joins the I to the sheet.", "Bader_charges_e": ["I -0.65"], "one_electron_levels_in_the_gap_eV": {"HSE06": ["0.57 (×2): filled, 89% on I, 7% on Se", "0.71: filled, 67% on I, 18% on Se, 15% on Mo"], "r²SCAN+rVV10 with spin–orbit coupling": ["0.68 (×2): filled", "0.72 (×2): filled"]}, "charge_correction_eV": 1.02, "nearest_atoms": ["I 0.00 0.00 4.61", "Se 0.00 -1.89 1.68", "Se -1.64 0.95 1.68", "Se 1.65 0.95 1.68", "Se -3.28 -1.89 1.66", "Se 0.00 3.79 1.66", "Se 3.28 -1.89 1.66"]}], "run_times": ["r²SCAN+rVV10 single point in our DFT code (48 atoms): 16 s on 4 vCPUs (AMD EPYC).", "r²SCAN+rVV10 rough relaxations of the search, up to eight in turn, in our DFT code, 18 runs (49 atoms): 56 to 19,334 s each on 4 vCPUs (AMD EPYC, AMD EPYC 9755, Intel Xeon).", "relaxations with a learned potential, and not DFT (49 atoms): 7 s on one shared H100.", "relaxations with the learned potential PET-MAD, and not DFT (49 atoms): 91 s on 16 vCPUs (AMD EPYC).", "r²SCAN+rVV10 single point in our DFT code, 5 runs (108 to 109 atoms): 37 to 98 s each on 16 vCPUs (AMD EPYC, Intel Xeon 6975P-C).", "r²SCAN+rVV10 relaxation in our DFT code, 8 runs (109 atoms): 55 to 3,821 s each on 16 vCPUs (AMD EPYC, Intel Xeon).", "HSE06 single point in our DFT code (108 atoms): 18 s on one H200.", "HSE06 relaxation in our DFT code, 8 runs (109 atoms): 14 to 45 s each on one H100.", "HSE06 search for a lower electronic state in our DFT code, 3 runs (109 atoms): 36 to 67 s each on one H100.", "r²SCAN+rVV10 search for a lower electronic state in our DFT code, 3 runs (109 atoms): 354 to 995 s each on 16 vCPUs (AMD EPYC, Intel Xeon).", "screened hybrid single point in our DFT code (108 atoms): 23 s on one H200.", "screened hybrid single point with a search for a lower electronic state in our DFT code, 3 runs (109 atoms): 43 to 95 s each on one H100.", "rev-vdW-DF2 single point in our DFT code (108 atoms): 30 s on 16 vCPUs (AMD EPYC).", "rev-vdW-DF2 relaxation with a search for a lower electronic state in our DFT code, 3 runs (109 atoms): 195 to 285 s each on 16 vCPUs (Intel Xeon).", "r²SCAN+rVV10 spin–orbit single point in our DFT code (108 atoms): 14 s on one H200.", "r²SCAN+rVV10 spin–orbit single point with a search for a lower electronic state in our DFT code, 3 runs (109 atoms): 20 to 32 s each on one H100."]}